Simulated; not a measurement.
{"formula": "La2RuAgZn", "space_group": "P2_1/m", "property": "optical response and colour of a metal", "method": {"name": "r²SCAN", "program": "dft", "known_error": "In our tests on 21 metals, its reflectance near 633 nm missed the measured one by 4 percentage points in the median, but by 19 to 28 in copper, TiN and AuAl₂, and in an earlier test by 38 in VN."}, "notes": ["The spectrum is that of independent particles, without local fields or spin–orbit coupling. The free electrons' damping isn't calculated, but taken as 0.1 eV. The transitions between bands are smeared by 0.1 eV, and their lifetimes, which would smooth peaks and dips, are left out.", "A reflectance is a flat surface's at normal incidence, and the colour is that of its mirror reflection in daylight. They and ε are means over polarisations. The film is free-standing and has that mean ε, and the sunlight is AM1.5G. The sphere is far smaller than the wavelength, and a value for a range is a mean over photon energy.", "r²SCAN puts the filled d bands of Ag too high, so any transitions from them begin too low, in a true metal by some tenths of an eV. r²SCAN misplaces the f levels of La, so the transitions from or to them are unreliable.", "The lowest plasmon is taken as the first energy at which ε₁ rises through zero with an ε₂ under 2, or under 5 if that zero is sharp. The strongest peak of energy loss can lie far higher. Over 8 eV ε₁ often grazes zero, so the plasmon can be many eV wide, and another zero could have counted. Its energy hasn't been tested against measurement."], "structure": {"cell": {"a": 7.668, "b": 4.212, "c": 7.896, "beta": 107.74}, "sites": [["La", "2e", 0.1262, 0.25, 0.3475], ["La", "2e", 0.2719, 0.25, 0.9601], ["Ru", "2e", 0.8642, 0.25, 0.891], ["Ag", "2e", 0.6612, 0.25, 0.3413], ["Zn", "2e", 0.5512, 0.25, 0.6559]], "relaxed_in": "r²SCAN", "starting_structure": "a calculated one from the Alexandria database"}, "values": {"unscreened_plasma_energy_of_free_electrons_eV": 2.94, "least_unscreened_plasma_energy_over_polarisations_eV": 2.51, "polarisation_of_plasmon_and_onset": "in the direction in which the crystal conducts best", "lowest_plasmon_eV": 11.84, "interband_onset_eV": null, "reflectance_percent": {"450 nm": 57, "550 nm": 57, "633 nm": 57, "650 nm": 57}, "permittivity_at_633_nm": {"ε1": -1.7, "ε2": 22}, "interband_ε2": {"0.5 eV": 71, "0.75 eV": 49, "1 eV": 37, "1.25 eV": 30, "1.5 eV": 26, "2 eV": 22, "3 eV": 13, "5 eV": 5.9}, "plasmonic_quality_−ε1/ε2_at_633_nm": 0.08, "colour_CIELAB": {"L*": 80, "a*": 0, "b*": 0, "C*": 0}, "sunlight_absorbed_by_an_opaque_piece_percent": 40, "daylight_through_a_10_nm_film_percent": 21, "width_of_hyperbolic_range_eV": 0.0, "absorption_of_a_small_sphere_in_water_um2_per_um3": {"400 to 700 nm": 15, "700 to 1350 nm": 5.0}, "mean_interband_ε2_from_800_to_2500_nm": 40}, "ground_state": {"method": "r²SCAN", "program": "dft", "energy_above_hull_meV_per_atom": 46, "magnetic_order": "none"}, "notes_on_the_results": {"notes": ["The free electrons' plasma energy is 2.94 eV (3.4 along b, 2.8 perpendicular to the ab plane and 2.5 along a). The plasmon is given for light polarised in the direction in which the crystal conducts best. That polarisation's ε₁ first rises through zero at 1.20 eV, but with an ε₂ of 36 that is too damped to count as a plasmon. The lowest zero that is sharp, or has little loss, is the plasmon at 11.84 eV.", "For light polarised in the direction in which the crystal conducts best, the ε₂ of the transitions between bands is already over 1 at 0.3 eV, the lowest energy that is looked at, so no onset is given. A clear window, in which it stays under 1 just above the plasmon, is looked for only where the plasmon lies under 5 eV.", "At 633 nm, by axis, ε is −5.2 + 25i along b, −1.6 + 19i nearly perpendicular to the bc plane and 1.7 + 23i at 8° from c. Depending on the polarisation, the reflectance runs from 54 to 61%, a contrast of 7 points.", "The absorption of a small sphere of it in water has no strong, clear peak between 0.5 and 5 eV, but rises to 84 μm² per μm³ by 5 eV. The sphere's plasmon needs ε₁ near −3.5 and a small ε₂.", "From 1.20 eV to 2.12 eV, ε₁ is negative for one polarisation and positive for another, and that is the widest of several such stretches. But to count as hyperbolic it has to be larger in size than ε₂ in both, and no such range is 0.05 eV wide. Within that stretch it comes nearest at 1.72 eV, where ε is −4.9 + 29i along b and 4.1 + 24i at 19° from c."]}, "run_times": {"this_property": ["r²SCAN single point with independent-particle optics (10 atoms, 240 k-points, 120-point k-mesh for the optics, 196 bands, k·p interpolation between the k-points): 3.0 min on 4 vCPUs (AMD EPYC)."]}}